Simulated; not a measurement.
{"formula": "SrZr(PO4)2", "space_group": "P-1", "property": "surface energy and band edges", "of": {"face": "(0 0 1)", "termination": "2 O, with P at 0.72 Å beneath it as cut"}, "method": {"name": "r²SCAN on a slab, with HSE06 for the band edges that are marked so", "program": "dft", "known_error": "In our tests on ten faces, ionisation energies were on average 0.4 eV off in HSE06 and 0.8 in r²SCAN, and up to 1.1 and 1.7 too low (MgO), and seven faces' affinities 0.3 and 0.4 eV off on average, and up to 0.9 and 1.2; the surface energy is untested."}, "notes": ["The band edges are the crystal's own, and leave out the face's states in the gap.", "The cut breaks 5.0 Sr–O (2.55 Å) and 5.0 Zr–O (2.18 Å) bonds per nm², for the two new faces together.", "The slab is bare and stoichiometric. A learned potential (PET-OMat) chose its cut and starting positions, from which r²SCAN relaxed it, with its middle held. A reconstruction may have been missed.", "The remaining notes are on the crystal's structure and ground state.", "The gap in r²SCAN is typically 20 to 30% too narrow, by our tests."], "structure": {"cell": {"a": 5.143, "b": 7.753, "c": 7.911, "alpha": 92.6, "beta": 95.97, "gamma": 90.35}, "sites": [["Sr", "2i", 0.1988, 0.0241, 0.2705], ["Zr", "2i", 0.1614, 0.5268, 0.2224], ["P", "2i", 0.2847, 0.2492, 0.872], ["P", "2i", 0.2995, 0.7098, 0.6251], ["O", "2i", 0.0617, 0.6858, 0.7281], ["O", "2i", 0.0878, 0.2574, 0.7091], ["O", "2i", 0.192, 0.4175, 0.9663], ["O", "2i", 0.2387, 0.0872, 0.961], ["O", "2i", 0.2697, 0.5803, 0.4732], ["O", "2i", 0.3105, 0.8971, 0.5778], ["O", "2i", 0.4301, 0.7266, 0.1679], ["O", "2i", 0.4518, 0.3335, 0.2594]], "relaxed_in": "r²SCAN", "starting_structure": "a calculated one from the Materials Project", "slab": {"atoms": 72, "thickness_A": 23.6, "surface_cell": {"a": 5.14, "b": 7.75, "gamma": 90.3}}}, "values": {"surface_energy_J_per_m2": 0.61, "ionisation_energy_eV": 8.36, "electron_affinity_eV": 3.5, "ionisation_energy_hse06_eV": 9.21, "electron_affinity_hse06_eV": 3.11, "gap_at_face_eV": 4.44, "filled_surface_states_above_valence_top_eV": 0.42, "tensile_surface_stress_averaged_over_directions_N_per_m": 0.9, "outer_atoms_move_out_from_slab_middle_A": {"O": {"least": -0.32, "greatest": -0.1}}}, "ground_state": {"method": "r²SCAN", "program": "dft", "energy_above_hull_meV_per_atom": 5, "magnetic_order": "none"}, "run_times": {"this_property": ["The learned potential PET-OMat, first guess at the structure, which DFT may not use (24 atoms): 12 s on 4 vCPUs (Intel Xeon).", "The learned potential PET-OMat, screening and relaxations of candidate slabs, 3 runs (at most 128 atoms): from 2.4 min (1 face) to 23 min (18 faces) on 16 vCPUs (AMD EPYC), summing to 29 min.", "r²SCAN relaxation in a fixed cell, 8 runs (cell with vacuum): from 30 s (48 atoms, 12 k-points, 6 steps) to 73 s (72 atoms, 12 k-points, 8 steps) on 16 vCPUs (AMD EPYC), summing to 6.4 min.", "r²SCAN single point, 15 runs: from 8 s (24 atoms, 48 k-points) to 39 s (72 atoms, 12 k-points, cell with vacuum) on 16 vCPUs (AMD EPYC), summing to 4.8 min.", "r²SCAN single point with band energies, 4 runs (72 atoms, cell with vacuum): from 58 s to 79 s (both of those: 8 k-points, bands at 22 k-points) on 16 vCPUs (AMD EPYC), summing to 4.4 min.", "r²SCAN single point with band energies, 2 runs (24 atoms, bands at 1 k-point): 10 s (16 k-points) and 12 s (24 k-points) on 4 vCPUs (AMD EPYC).", "HSE06 single point with band energies (24 atoms, 16 k-points, bands at 2 k-points): 23 s on 16 vCPUs (Intel Xeon).", "HSE06 single point, 4 runs (48 atoms, 6 k-points, cell with vacuum): 12 to 15 min each on 16 vCPUs (AMD EPYC), summing to 53 min.", "Together these used 26 vCPU-hours.", "These runs were for 4 cuts of its faces together."]}}